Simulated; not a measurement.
{"formula": "SrLaCrO4", "space_group": "I4mm", "property": "altermagnetism and spin splitting", "method": {"name": "r²SCAN+U (U = 1 eV on Cr)", "program": "dft", "known_error": "Its classing of a given order agreed with a second analysis for all 137 antiferromagnets in our tests, so it is as sure as the calculated order and structure."}, "notes": ["In the calculated order, spins are opposed in all of the Cr–Cr pairs at 3.87 Å and in none at 5.47 Å. The real crystal's pattern can be another.", "The remaining notes are on the crystal's structure and ground state.", "In our tests on oxides, the gap in r²SCAN with a U missed measured ones by 0.5 eV on average, and was about as often too wide as too narrow.", "r²SCAN+U can choose the wrong magnetic order, or give one to a crystal that really has none."], "values": {"is_altermagnet": false, "largest_spin_moment_within_a_sphere_μB": 2.32}, "measured": ["Measured on LaSrCrO4 (tetragonal K2NiF4-type layered perovskite, I4/mmm): ordered moment 2.25 μB (single crystal, for Cr, 4 K, single-crystal neutron diffraction)."], "structure": {"cell": {"a": 3.871, "c": 12.416}, "sites": [["Sr", "2a", 0, 0, 0], ["La", "2a", 0, 0, 0.2824], ["Cr", "2a", 0, 0, 0.6387], ["O", "2a", 0, 0, 0.4724], ["O", "2a", 0, 0, 0.804], ["O", "4b", 0, 0.5, 0.1458]], "relaxed_in": "r²SCAN+U (U = 1 eV on Cr)", "starting_structure": "a calculated one, made by putting other elements into a structure from the Materials Project or the Crystallography Open Database and relaxing it with the learned potential PET-OMat"}, "ground_state": {"method": "r²SCAN+U", "program": "dft", "energy_above_hull_meV_per_atom": 0, "magnetic_order": "antiferromagnetic"}, "notes_on_the_results": {"notes": ["It isn't an altermagnet, since a translation takes one spin's atoms to the other's, which makes the two spins' bands the same at every k-point. None of the orders that were searched is one."]}}